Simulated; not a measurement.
{"formula": "La2FeAlO6", "space_group": "R-3", "property": "magnetic ordering temperature, exchange couplings and magnons", "method": {"name": "r²SCAN+U (U = 2.5 eV on Fe) fit to collinear orders' energies, with a classical Monte Carlo", "program": "The DFT code and UppASD 6.0.2", "known_error": "On oxides and fluorides with a U it was mostly too low, and came within a quarter of the measured ordering temperature for 7 of 9 in our first test but only 1 of 11 in a second, where it gave 0.1 to 2 times the measured one, and it was far too high for a ferromagnetic iodide."}, "notes": ["These values belong to the calculated collinear order, which may well not be the real one, and another order would have others.", "The couplings are from the energies of collinear orders, with the relaxed crystal held. 12 runs were made, in cells of up to 40 atoms. The k-meshes have 24 to 60 points.", "The model leaves out anisotropy, which can hold a collinear order against a small gain.", "The Curie–Weiss temperature is much rougher than an ordering temperature, and can have the wrong sign where couplings compete.", "A coupling's neighbours are the number of such pairs that an atom of its first site has, on average.", "With the same couplings, quantum spins S would have mean-field and Curie–Weiss temperatures (S + 1)/S times as large as these classical ones.", "With a U the couplings and magnons may still be too strong. Classical spins order too low, which can hide that in the temperature.", "The remaining notes are on the crystal's structure and ground state.", "In our tests on oxides, the gap in r²SCAN with a U missed measured ones by 0.5 eV on average, and was about as often too wide as too narrow.", "r²SCAN+U can choose the wrong magnetic order, or give one to a crystal that really has none."], "caution": "Some of these results are doubtful; see the notes after them.", "structure": {"cell": {"a": 5.491, "c": 13.294}, "sites": [["La", "6c", 0, 0, 0.2504], ["Fe", "3a", 0, 0, 0], ["Al", "3b", 0, 0, 0.5], ["O", "18f", 0.01, 0.4496, 0.2481]], "relaxed_in": "r²SCAN+U (U = 2.5 eV on Fe)", "starting_structure": "a calculated one, made by putting other elements into a structure from the Materials Project or the Crystallography Open Database and relaxing it with the learned potential PET-OMat"}, "values": {"neel_temperature_K": null, "mean_field_temperature_K": null, "curie_weiss_temperature_K": -67, "model_keeps_the_order": false, "magnon_bandwidth_meV": null, "mean_spins_with_what_they_induce_μB": {"Fe": 5.0}, "chief_couplings": [{"pair": "Fe–Fe", "distance_Å": 5.45, "neighbours": 6, "spins": "67% opposed", "J_meV": -1.72}, {"pair": "Fe–Fe", "distance_Å": 5.49, "neighbours": 6, "spins": "67% opposed", "J_meV": -1.2}, {"pair": "Fe–Fe", "distance_Å": 7.74, "neighbours": 6, "spins": "parallel", "J_meV": 0.01}]}, "ground_state": {"method": "r²SCAN+U", "program": "dft", "energy_above_hull_meV_per_atom": 21, "magnetic_order": "antiferromagnetic"}, "notes_on_the_results": {"notes": ["They are fitted to E = −Σ J e·e over pairs of unit vectors, so a positive J favours parallel spins. There are 3 couplings, out to 7.7 Å, which take in those of longer bonds. The fit misses the energies by 0.01 meV per spin, where those energies span 12 meV per spin.", "All of one atom's couplings add up to: Fe +5.90 meV. In such a sum each counts as positive where it favours this order. In the model, parallel spins lie 12 meV per spin above this order, with the structure held.", "Cooled in UppASD, the model ends in a spiral or canted state, 0.08 meV per spin below this order. That gain is 2.7% of the cooled state's energy. In that state the Fe–Fe pairs at 5.45 Å that are parallel in this order have a mean cosine of −1.00, and the Fe–Fe pairs at 5.45 Å that are opposed in this order have a mean cosine of −0.17.", "In a classical Monte Carlo (UppASD) the cooled state orders at 7.6 K, against 23 K in mean field. Since that state isn't the collinear order that was calculated, neither of its temperatures is given as a value. In one direction the order has next to no stiffness, so the Monte Carlo's figure depends much on the shape of the sample that was simulated, and isn't given as a value."]}, "run_times": {"this_property": ["r²SCAN+U single point, 10 runs (spin-polarised): from 8 s (20 atoms, 36 k-points) to 15 s (40 atoms, 24 k-points) on 16 vCPUs (AMD EPYC), summing to 2.1 min.", "r²SCAN+U single point, 2 runs (20 atoms, 49 k-points, spin-polarised): 15 to 17 s each on 4 vCPUs (AMD EPYC).", "UppASD, classical Heisenberg Monte Carlo temperature scan with the model's ground state (2 spins and 18 couplings per cell, supercells of some thousands of spins): 21 s on 16 vCPUs (Intel Xeon).", "Together these used 41 vCPU-minutes."]}}